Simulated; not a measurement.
{"formula": "C11H9AgClN3S", "space_group": "P-1", "property": "relaxed structure and formation energy", "method": {"name": "r²SCAN+rVV10", "program": "dft", "known_error": "On molecular and organic crystals with hydrogen in our tests, none with a Hubbard U, it put 14 formation energies 0.1 eV per atom below their measured enthalpies, and made volumes 5% too small, on average. Its competing phases and elements may have used any of our builds. Put on one zero, their energies agreed within 0.13 meV per atom in nine of ten, but about one magnetic run in fifty ended in another state."}, "notes": ["The hull is built from a list of measured and predicted phases of these elements, in the same method. Most of those were relaxed by a learned potential and then loosely by DFT, which in a few left the potential's cell as it was.", "In our tests the cohesive energies of 22 transition metals missed by 0.4 eV per atom on average, and a compound carries its elements' errors in proportion.", "The formation energy leaves out zero-point energy, which matters with so much hydrogen.", "The cohesive energy is relative to free atoms, and not to free molecules.", "An organic compound can lie far above the hull and still keep, since its bonds change only over high barriers.", "The groups are judged by their atoms' distances, and leave out bonds to metals.", "A label such as C1 counts that element's sites, in the structure's order.", "The formation energy is relative to fcc Ag, graphite, N₂ molecules, H₂ molecules, orthorhombic S₈ and Cl₂ molecules.", "Our list of phases has no other structure of this formula, so none was compared.", "r²SCAN+rVV10 puts Cu's and Ag's filled d levels too high, so such a compound's gap is typically 0.6 to 1.1 eV too narrow, and can close."], "values": {"formation_energy_eV_per_atom": -0.009, "energy_above_hull_meV_per_atom": 262, "cohesive_energy_eV_per_atom": 4.92, "band_gap_eV": 2.92, "gap_is_direct": false, "least_direct_gap_eV": 2.95, "density_g_per_cm3": 2.08, "volume_Å3_per_atom": 11.0, "magnetic_order": "none", "covalent_groups_of_non_metals_per_formula_unit": {"C11H9N3S": 1}, "dimensions_of_bonding": 0, "is_polar": false, "nearest_neighbours_Å": {"C–H": 1.08, "C–N": 1.29, "C–C": 1.35, "C–S": 1.74, "Ag–C": 2.08, "Ag–Cl": 2.41}, "neighbours": {"Ag": "1 C at 2.08 Å and 2 Cl at 2.41 and 2.81 Å [AgCCl₂, with angles of 85, 114 and 159°]", "C1 and C2": "1 H at 1.08 Å, 1 C at 1.35 Å and 1 N at 1.38 to 1.39 Å (C–C–N 106 to 107°)", "C3, C4, C7 and C11": "1 H at 1.08 Å and 2 C at 1.39 to 1.40 Å (C–C–C 118 to 121°)", "C5": "3 H at 1.09 Å and 1 N at 1.45 Å", "C6": "2 C at 1.39 and 1.41 Å (122° apart) and 1 S at 1.74 Å", "C8": "2 N at 1.29 and 1.39 Å (122° apart) and 1 S at 1.74 Å", "C9": "1 N at 1.38 Å and 2 C at 1.40 and 1.41 Å", "C10": "2 N at 1.35 and 1.37 Å (104° apart) and 1 Ag at 2.08 Å", "N1 and N3": "3 C at 1.35 to 1.45 Å", "N2": "2 C at 1.29 and 1.38 Å (110° apart)", "H1, H2, H3, H4, H5, H6, H7, H8 and H9": "1 C at 1.08 to 1.09 Å", "S": "2 C at 1.74 Å (88° apart)", "Cl": "2 Ag at 2.41 and 2.81 Å (95° apart)"}, "shortest_distances_of_other_pairs_Å": {"Ag–S": 3.05, "Ag–N": 3.1, "Ag–Ag": 3.87}, "lowest_mixture_of_other_formulas": [{"formula": "C", "share_of_atoms": 0.404}, {"formula": "NH4Cl", "space_group": "P-43m", "share_of_atoms": 0.231, "formation_energy_eV_per_atom": -0.706, "structure_is_from": "the Materials Project"}, {"formula": "(NH4)2S", "space_group": "Fm-3m", "share_of_atoms": 0.211, "formation_energy_eV_per_atom": -0.377, "structure_is_from": "OQMD"}, {"formula": "C3H6N6", "space_group": "P2_1/c", "share_of_atoms": 0.096, "formation_energy_eV_per_atom": -0.23}, {"formula": "Ag2S", "space_group": "P2_1/c", "share_of_atoms": 0.058, "formation_energy_eV_per_atom": -0.107, "structure_is_from": "the Materials Project"}], "energy_above_that_mixture_meV_per_atom": 262}, "structure": {"cell": {"a": 6.931, "b": 6.957, "c": 12.93, "alpha": 91.66, "beta": 104.81, "gamma": 107.17}, "sites": [["Ag", "2i", 0.2437, 0.1113, 0.1225], ["C", "2i", 0.0911, 0.5994, 0.7925], ["C", "2i", 0.1148, 0.609, 0.6921], ["C", "2i", 0.2088, 0.2061, 0.5564], ["C", "2i", 0.2775, 0.1948, 0.666], ["C", "2i", 0.3265, 0.6878, 0.9797], ["C", "2i", 0.3547, 0.2299, 0.4974], ["C", "2i", 0.3688, 0.7713, 0.344], ["C", "2i", 0.4177, 0.7244, 0.6198], ["C", "2i", 0.4337, 0.7559, 0.4541], ["C", "2i", 0.4391, 0.7323, 0.8121], ["C", "2i", 0.486, 0.2054, 0.7148], ["N", "2i", 0.2889, 0.6745, 0.8636], ["N", "2i", 0.3072, 0.7268, 0.523], ["N", "2i", 0.329, 0.6908, 0.7054], ["H", "2i", 0.0048, 0.5595, 0.6136], ["H", "2i", 0.0476, 0.456, 0.1802], ["H", "2i", 0.0471, 0.1977, 0.5189], ["H", "2i", 0.1691, 0.1772, 0.7151], ["H", "2i", 0.2083, 0.7664, 0.3063], ["H", "2i", 0.2297, 0.7703, 1.0031], ["H", "2i", 0.2849, 0.5351, 1.0039], ["H", "2i", 0.4665, 0.8075, 0.1997], ["H", "2i", 0.4924, 0.7672, 0.017], ["S", "2i", 0.3166, 0.2449, 0.3601], ["Cl", "2i", 0.0929, 0.1428, 0.902]], "relaxed_in": "r²SCAN+rVV10", "before_relaxation": {"source": "a measured one from the Crystallography Open Database", "space_group": "P-1", "cell": {"a": 6.98, "b": 7.116, "c": 12.967, "alpha": 92.07, "beta": 105.12, "gamma": 107.03}, "sites": [["Ag", "2i", 0.2383, 0.1075, 0.1199], ["C", "2i", 0.0992, 0.6007, 0.7896], ["C", "2i", 0.1214, 0.6092, 0.6901], ["C", "2i", 0.2124, 0.2053, 0.5599], ["C", "2i", 0.2821, 0.194, 0.6685], ["C", "2i", 0.3345, 0.6919, 0.9775], ["C", "2i", 0.3555, 0.229, 0.5001], ["C", "2i", 0.3676, 0.7725, 0.3419], ["C", "2i", 0.4205, 0.725, 0.617], ["C", "2i", 0.4347, 0.7567, 0.4521], ["C", "2i", 0.4449, 0.7347, 0.81], ["C", "2i", 0.4907, 0.205, 0.7166], ["N", "2i", 0.2968, 0.677, 0.8604], ["N", "2i", 0.3088, 0.7279, 0.5213], ["N", "2i", 0.3344, 0.6922, 0.7031], ["H", "2i", 0.0135, 0.567, 0.6241], ["H", "2i", 0.0282, 0.4484, 0.1922], ["H", "2i", 0.0712, 0.1971, 0.5269], ["H", "2i", 0.188, 0.1787, 0.7113], ["H", "2i", 0.2275, 0.7677, 0.3085], ["H", "2i", 0.2526, 0.7692, 0.9988], ["H", "2i", 0.2926, 0.5589, 0.9992], ["H", "2i", 0.4651, 0.8034, 0.2085], ["H", "2i", 0.4834, 0.7576, 0.0128], ["S", "2i", 0.316, 0.2467, 0.3635], ["Cl", "2i", 0.0843, 0.1566, 0.9051]]}}, "measured": ["Measured at 100 K: a = 6.980 Å, b = 7.116 Å, c = 12.967 Å, α = 92.07°, β = 105.12° and γ = 107.03° (Wang et al., Organometallics, 2014; COD 4083195). The relaxed volume is 3.0% smaller. In the measured cell, the relaxed fractional coordinates put every atom but H within 0.14 Å of its measured place, and every H within 0.23 Å. A measured place of H is often rough, above all where it was found with X-rays, which hardly see H and put it too near the atom that it is bonded to."], "notes_on_the_results": {"notes": ["DFT reaches this structure both by itself and after a learned potential has taken the relaxation's first steps. No distortion of lower symmetry was looked for, except any that an order of spins or orbitals brings, so the crystal may be unstable against one.", "The strongest bonds, judged by their lengths, form separate Ag₂C₂₂N₆H₁₈S₂Cl₂ groups, and the shortest contact between those is H–H at 2.43 Å. Between atoms other than H it is C–C at 3.34 Å.", "No moments survive from a start with parallel spins.", "The band gap is indirect, from the zone-boundary point k = (0.5, −0.5, 0) to a point near k = (0.08, 0.17, 0.17). The least direct gap lies at a point near k = (0.15, −0.17, 0.22). Here k is in the reciprocal axes of the conventional cell."]}, "run_times": {"relaxation_and_ground_state": ["The learned potential PET-MAD, first guess at the structure, which DFT may not use (52 atoms): 47 s on 4 vCPUs (AMD EPYC).", "r²SCAN+rVV10 single point, 2 runs (52 atoms, spin-polarised): 9 s (18 k-points) and 13 s (24 k-points) on 16 vCPUs (AMD EPYC).", "r²SCAN+rVV10 relaxation, 5 runs (52 atoms): from 10 s (24 k-points, 2 steps) to 64 s (18 k-points, 11 steps) on 16 vCPUs, summing to 3.2 min.", "r²SCAN+rVV10 single point with band energies, 3 runs (52 atoms, 24 k-points): from 9 s (bands at 15 k-points) to 56 s (bands at 105 k-points) on 16 vCPUs, summing to 1.8 min.", "Together these used 88 vCPU-minutes."]}}